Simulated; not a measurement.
{"formula": "SiO2", "space_group": "I-42d", "property": "refractive index and optical absorption", "method": {"name": "r²SCAN by independent particles, moved to HSE06's gap, without excitons, local fields, phonons or spin–orbit coupling", "program": "dft", "known_error": "In our tests on 54 crystals with direct gaps over 1.2 eV, it missed the refractive index measured below the gap by 3% on average, while Abbe numbers were about a quarter too high, and absorption near the edge was often only half the measured."}, "notes": ["The onsets share the error of HSE06's gap. In our tests on 19 crystals other than halides to which it gave over 6 eV, HSE06 missed the measured gap, mostly an edge of absorption, by 0.65 eV on average, and was usually too narrow.", "The remaining notes are on the crystal's structure and ground state.", "A real form can lie above another if it is made at high pressure or temperature. DFT can also misrank two forms, as r²SCAN puts rutile above anatase, and hcp Co above bcc.", "The gap in r²SCAN is typically 20 to 30% too narrow, by our tests."], "caution": "The crystal's structure or ground state is in some doubt; see the notes after the results.", "structure": {"cell": {"a": 4.946, "c": 7.314}, "sites": [["Si", "4a", 0, 0, 0], ["O", "8d", 0.0981, 0.25, 0.125]], "relaxed_in": "r²SCAN", "starting_structure": "a calculated one from the Open Quantum Materials Database"}, "values": {"refractive_index_at_long_wavelengths": 1.45, "electronic_permittivity": 2.11, "refractive_index_at_589_nm": 1.46, "birefringence_at_long_wavelengths": 0.005, "birefringence_at_589_nm": 0.005, "abbe_number": 90, "onset_of_direct_absorption_at_1_per_μm_eV": 9.23, "onset_above_band_gap_eV": 1.51, "onset_of_direct_absorption_at_10_per_μm_eV": 9.57, "direct_absorption_at_589_nm_per_μm": 0, "efficiency_of_an_ideal_solar_cell_0.5_μm_thick_by_direct_absorption_percent": 0.0}, "measured": ["Measured on SiO2 (amorphous): electronic permittivity 2.13 (293 K, square of refractive index).", "Measured on SiO2 (phase not stated): electronic permittivity 2.3 (from n squared).", "Measured on SiO2 (α-quartz, P3121): electronic permittivity 2.4.", "Measured on SiO2 (quartz, P3121): refractive index 1.542 (single crystal, at 589.3 nm).", "Measured on SiO2 (phase not stated): refractive index 1.55 (average index).", "Measured on SiO2 (amorphous, fused silica glass): refractive index 1.458 (at 589 nm).", "Measured on SiO2 (quartz, P3121): size of the birefringence 0.009 (amethyst quartz).", "Measured on SiO2 (quartz, P3121): size of the birefringence 0.009 (approximate value).", "Measured on SiO2 (phase not stated): size of the birefringence 0.009."], "ground_state": {"method": "r²SCAN", "program": "dft", "energy_above_hull_meV_per_atom": 6, "magnetic_order": "none"}, "notes_on_the_results": {"notes": ["Every transition is moved up by 1.16 eV, which makes the least direct gap 7.72 eV, as in HSE06. That is also its band gap.", "The transition across r²SCAN's least direct gap, at Γ, is weak: its Kane energy 2|p|²/m is 0.01 eV, as a mean over polarisations (0.02 across c and 0.00 along c). That is summed over the 2 transitions within about 0.03 eV of the lowest. The first transition at that point whose mean Kane energy is 1 eV or more lies 1.59 eV higher.", "Direct absorption that is under 1 per μm, but can still matter in a thick piece, begins at the least direct gap of 7.72 eV.", "The polarisations' onsets lie close together: their spread, from where one reaches 1 per μm to where all do, is 0.01 eV.", "Up to 15 eV, the mean ε₂, smoothed by 0.1 eV, has peaks of 2.8 at 11.8 eV, 2.7 at 12.5 eV, 2.6 at 13.2 eV and 2.6 at 13.7 eV.", "The remaining notes are on the crystal's structure and ground state.", "The crystal's relaxation began in space group Cc with 6 atoms in the primitive cell, and ended within 0.03 Å of the higher symmetry of space group I-42d.", "The crystal lies 6 meV per atom above another structure of this formula, a measured one (COD 9005017) in space group P3_221."]}, "run_times": {"this_property": ["HSE06 single point with band energies (6 atoms, 60 k-points, bands at 4 k-points): 8 s on 16 vCPUs (Intel Xeon).", "r²SCAN single point with independent-particle optics (6 atoms, 192 k-points, 96-point k-mesh for the optics, 39 bands, k·p interpolation between the k-points): 25 s on 4 vCPUs (Intel Xeon).", "r²SCAN single point with independent-particle optics (6 atoms, 192 k-points, 1 k-point for the optics, 15 empty bands): 11 s on 4 vCPUs (Intel Xeon).", "Together these used 4.5 vCPU-minutes."]}}